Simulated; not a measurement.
{"formula": "SrCo2Sb2", "space_group": "I4/mmm", "property": "relaxed structure and formation energy", "method": {"name": "r²SCAN", "program": "dft", "known_error": "On magnetic metals in our tests, it missed measured formation enthalpies by 0.08 eV per atom and volumes by 2% on average. Its competing phases and elements may have used any of our builds. Put on one zero, their energies agreed within 0.13 meV per atom in nine of ten, but about one magnetic run in fifty ended in another state."}, "notes": ["A learned potential took the relaxation's first steps, and DFT finished it. No distortion of lower symmetry was looked for, except any that an order of spins or orbitals brings, so the crystal may be unstable against one.", "The values with spin–orbit coupling rest on a further run, with no atom moved and the spins started along c. All the others leave it out.", "The hull is built from a list of measured and predicted phases of these elements, in the same method. Most of those were relaxed by a learned potential and then loosely by DFT, which in a few left the potential's cell as it was.", "In our tests the cohesive energies of 22 transition metals missed by 0.4 eV per atom on average, and a compound carries its elements' errors in proportion.", "The states at the Fermi level are averaged over about 0.1 eV.", "Our list of phases has no other structure of this formula, so none was compared.", "r²SCAN puts the magnetic metals Cr, Fe and Co too low in energy beside many of their compounds, so one that has been made can seem unstable, most of all where that element is among its competing phases. In our tests, the formation energies of CoSb, Co₂P, Zr₂Co, HfCo₂, FeGe, FeSi and Cr₃Si lay about 0.1 to 0.2 eV per atom above measured ones, but those of Pt's alloys with Cr or Fe (CrPt₃, FePt, FePt₃ and Fe₃Pt) lay about as far below.", "r²SCAN can give a metal moments that are too large, or that the real one lacks, and can choose the wrong order."], "values": {"formation_energy_eV_per_atom": -0.347, "energy_above_hull_meV_per_atom": 159, "cohesive_energy_eV_per_atom": 3.61, "band_gap_eV": 0.0, "states_at_fermi_level_per_eV_per_atom": 0.45, "unenhanced_sommerfeld_coefficient_mJ_per_K2_per_mol_of_atoms": 1.05, "density_g_per_cm3": 7.05, "volume_Å3_per_atom": 21.16, "magnetic_order": "ferromagnetic", "kind_of_order_is_decided_in_this_method": true, "net_moment_μB_per_formula_unit": 1.94, "formation_energy_with_spin_orbit_eV_per_atom": -0.345, "band_gap_with_spin_orbit_eV": 0.0, "states_at_fermi_level_with_spin_orbit_per_eV_per_atom": 0.45, "dimensions_of_bonding": 3, "is_polar": false, "nearest_neighbours_Å": {"Co–Sb": 2.5, "Sr–Sb": 3.47}, "neighbours": {"Sr": "8 Sb at 3.47 Å and 8 Co at 3.52 Å [2 more Sb at 3.94 Å]", "Co": "4 Sb at 2.50 Å, 4 Co at 3.10 Å and 4 Sr at 3.52 Å", "Sb": "4 Co at 2.50 Å, 1 Sb at 3.12 Å and 4 Sr at 3.47 Å [1 more Sr at 3.94 Å]"}, "lowest_mixture_of_other_formulas": [{"formula": "SrSb", "space_group": "P-62m", "share_of_atoms": 0.4, "formation_energy_eV_per_atom": -1.17, "structure_is_by_analogy": true}, {"formula": "Co", "share_of_atoms": 0.333}, {"formula": "CoSb3", "space_group": "Im-3", "share_of_atoms": 0.267, "formation_energy_eV_per_atom": -0.142, "structure_is_from": "the Materials Project"}], "energy_above_that_mixture_meV_per_atom": 159}, "structure": {"cell": {"a": 4.384, "c": 11.01}, "sites": [["Sr", "2a", 0, 0, 0], ["Co", "4d", 0, 0.5, 0.25], ["Sb", "4e", 0, 0, 0.3583]], "relaxed_in": "r²SCAN", "before_relaxation": {"source": "a calculated one from the Alexandria database", "space_group": "I4/mmm", "cell": {"a": 4.388, "c": 11.161}, "sites": [["Sr", "2a", 0, 0, 0], ["Co", "4d", 0, 0.5, 0.25], ["Sb", "4e", 0, 0, 0.3597]]}}, "notes_on_the_results": {"notes": ["The formation energy is relative to fcc Sr (ferromagnetic in r²SCAN, unlike the real metal; the moments lower that metal by about 8 meV per Sr atom), ferromagnetic fcc Co (lower in r²SCAN than its usual form) and rhombohedral Sb.", "The relaxed crystal is itself among the listed phases, one built by analogy with a form of SrNi₂Sb₂."]}, "run_times": {"relaxation_and_ground_state": ["The learned potential PET-OMat, first guess at the structure, which DFT may not use (5 atoms): 9 s on 4 vCPUs (AMD EPYC).", "r²SCAN single point, 11 runs: from 4 s (5 atoms, 400 k-points, light settings) to 26 s (10 atoms, 200 k-points, spin-polarised, light settings) on 4 vCPUs (AMD EPYC), summing to 2.8 min.", "r²SCAN single point, 6 runs (spin-polarised): from 9 s (10 atoms, 432 k-points) to 16 s (20 atoms, 128 k-points, light settings) on 16 vCPUs (AMD EPYC), summing to 77 s.", "r²SCAN relaxation (5 atoms, 400 k-points, spin-polarised, 5 steps): 19 s on 4 vCPUs (AMD EPYC).", "r²SCAN relaxation, 2 runs (10 atoms, 180 k-points, spin-polarised, 6 steps): 14 to 20 s each on 16 vCPUs (AMD EPYC).", "r²SCAN single point with band energies (5 atoms, 864 k-points, bands at 184 k-points, spin-polarised): 14 s on 16 vCPUs (AMD EPYC).", "r²SCAN single point with density of states (5 atoms, 243 k-points, 1,944-point k-mesh for the density of states, spin-polarised): 9 s on 4 vCPUs (AMD EPYC).", "r²SCAN+SOC single point with density of states (5 atoms, 243 k-points, 1,944-point k-mesh for the density of states): 16 s on 16 vCPUs (AMD EPYC).", "Together these used 51 vCPU-minutes."]}}